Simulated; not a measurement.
{"material": "amorphous Al₀.₅Si₀.₅O₁.₂₇N₀.₃₂ on InAlAs₂", "family": "amorphous insulators on silicon, germanium and other cubic channels", "design": {"channel": "InAlAs2", "host": "Al", "guest": "Si", "share": 0.5, "nitrogen": 0.2}, "what": "one cell of amorphous Al₀.₅Si₀.₅O₁.₂₇N₀.₃₂", "formula": "Al24N16O60Si24", "method": "Quenched from the melt with the learned potential PET-MAD, which also gave the vibrations, and relaxed with its cell in r²SCAN (our DFT code). The gap with vibrations is from one snapshot, so its difference from the gap at rest is noisy. A gap is at Γ. It passes over one filled level for every 20 anions, and up to as many empty ones that are spread over fewer than ten atoms. The optical permittivity is from r²SCAN in VASP.", "check_against_measurements": {"summary": "This method failed its check, against internal photoemission from one group on 12 channels and photoemission from seven groups on silicon. Between channels, a change in the insulator's conduction edge over the channel's valence edge was 0.68 eV off (root mean square), where 0.5 was allowed and predicting no change gives 0.70. A change of insulator was 0.69 eV off for electrons, against 0.64, and 0.87 for holes, against 0.92. Without silica, both were about twice as far off as predicting no change. Against internal photoemission, the conduction edges of insulators other than silica lay 0.5 eV too low on silicon, on average, and 0.5 eV too high on germanium. Barriers for holes were 0.7 eV too high on average, and Al₂O₃'s and HfO₂'s on silicon 0.9 to 2.3 eV too high. Nine of the alloy channels weren't compared, SiGe among them. The channel's gap, which the barrier for electrons subtracts, is unchecked, as are the density, the permittivity and the bonds.", "properties": {}}, "caveats": ["By our own rule, a cell is partly crystallised if its cations' strongest Bragg peak is over half a perfect crystal's. Glassy ones have 0.15 to 0.4 of it, and some lie between.", "The hybrid's gaps of these glasses can miss those of real films by about 2 eV either way. Silica's is 9.9 eV against a measured 8.9 (Afanas'ev and Stesmans, 2000)."], "quench_ps": 13.8, "partly_crystallised": false, "density_g_cm3": 2.579, "optical_permittivity_zz": 2.64, "gap_ev": {"r2scan": 3.956, "hse06": 4.904, "dielectric_dependent_pbe0": 6.891, "dielectric_dependent_pbe0_with_vibrations": 6.93}, "cations": {"Al": {"anions_around": 4.292, "median_bond_angstrom": 1.829}, "Si": {"anions_around": 4.083, "median_bond_angstrom": 1.668}}, "largest_force_left_ev_angstrom": 0.012, "structure_from_learned_potential": {"lattice_angstrom": [[11.744, 0.0, 0.0], [0.0, 11.744, 0.0], [0.0, 0.0, 11.744]], "sites_fractional": [["O", 0.2347, 0.9469, 0.3447], ["Si", 0.9108, 0.3606, 0.4015], ["N", 0.0158, 0.9552, 0.1222], ["Si", 0.5235, 0.6574, 0.6381], ["Si", 0.2258, 0.1815, 0.6011], ["Al", 0.7567, 0.1446, 0.6151], ["Al", 0.8939, 0.5631, 0.3188], ["O", 0.8003, 0.5344, 0.0113], ["O", 0.4589, 0.5163, 0.3227], ["O", 0.6255, 0.6894, 0.5467], ["Si", 0.4976, 0.3969, 0.6289], ["Al", 0.6334, 0.2818, 0.8092], ["Si", 0.8616, 0.301, 0.2003], ["Si", 0.7298, 0.5967, 0.1098], ["O", 0.7424, 0.0195, 0.7016], ["O", 0.3532, 0.107, 0.2286], ["Al", 0.2749, 0.546, 0.5546], ["O", 0.5707, 0.3051, 0.3], ["Al", 0.0402, 0.1398, 0.4827], ["O", 0.2024, 0.7099, 0.5105], ["O", 0.4239, 0.6286, 0.127], ["Al", 0.9597, 0.0682, 0.2058], ["Al", 0.647, 0.0173, 0.8268], ["O", 0.5007, 0.2673, 0.0997], ["Al", 0.4307, 0.1482, 0.7647], ["Si", 0.3568, 0.7355, 0.0669], ["Al", 0.3348, 0.7786, 0.5197], ["Si", 0.7851, 0.4028, 0.9793], ["O", 0.4207, 0.7888, 0.9602], ["O", 0.0116, 0.6786, 0.3833], ["O", 0.5679, 0.3676, 0.5047], ["O", 0.954, 0.1662, 0.7897], ["Al", 0.089, 0.6974, 0.998], ["N", 0.5127, 0.7746, 0.72], ["O", 0.0385, 0.5775, 0.9259], ["O", 0.5376, 0.5235, 0.6778], ["O", 0.8094, 0.5974, 0.6293], ["Al", 0.8615, 0.9507, 0.6238], ["N", 0.2033, 0.1672, 0.4555], ["N", 0.8172, 0.245, 0.3354], ["N", 0.9718, 0.3964, 0.6773], ["O", 0.464, 0.049, 0.0351], ["Al", 0.3564, 0.9998, 0.1173], ["Al", 0.8778, 0.4743, 0.5875], ["Si", 0.1498, 0.6517, 0.3958], ["Si", 0.5116, 0.5933, 0.2258], ["O", 0.3503, 0.8946, 0.6037], ["Si", 0.6901, 0.8322, 0.038], ["O", 0.003, 0.7189, 0.1207], ["O", 0.3277, 0.1675, 0.8731], ["O", 0.3795, 0.428, 0.5484], ["O", 0.2063, 0.722, 0.2905], ["O", 0.648, 0.1195, 0.135], ["O", 0.684, 0.3923, 0.8906], ["O", 0.1973, 0.5215, 0.4168], ["Si", 0.0351, 0.0656, 0.7526], ["O", 0.1904, 0.3062, 0.644], ["Si", 0.7628, 0.6934, 0.5451], ["Al", 0.0981, 0.9417, 0.992], ["Si", 0.1138, 0.4079, 0.7026], ["O", 0.2307, 0.6964, 0.0465], ["N", 0.6134, 0.1567, 0.8984], ["O", 0.8178, 0.8551, 0.0845], ["O", 0.0797, 0.821, 0.9201], ["O", 0.1077, 0.1044, 0.6351], ["O", 0.56, 0.9442, 0.5514], ["Al", 0.6752, 0.0031, 0.2157], ["O", 0.9068, 0.375, 0.9077], ["O", 0.9063, 0.8398, 0.2902], ["O", 0.8071, 0.0317, 0.2757], ["N", 0.9619, 0.2115, 0.1457], ["O", 0.1221, 0.3854, 0.8411], ["O", 0.7573, 0.259, 0.716], ["Si", 0.8371, 0.1084, 0.3925], ["O", 0.3965, 0.8056, 0.3827], ["N", 0.4952, 0.9944, 0.7706], ["O", 0.8096, 0.6254, 0.2121], ["Si", 0.4771, 0.9056, 0.658], ["Al", 0.898, 0.2986, 0.7685], ["O", 0.7979, 0.3634, 0.5024], ["O", 0.9739, 0.9505, 0.7185], ["Al", 0.6784, 0.2882, 0.425], ["O", 0.443, 0.1014, 0.4286], ["O", 0.9445, 0.4933, 0.4545], ["N", 0.7581, 0.3303, 0.1023], ["O", 0.34, 0.1322, 0.6466], ["O", 0.2385, 0.0077, 0.0237], ["Al", 0.434, 0.2344, 0.2418], ["Al", 0.5169, 0.8359, 0.2658], ["O", 0.5742, 0.7015, 0.2769], ["Si", 0.2223, 0.1225, 0.9396], ["Al", 0.5126, 0.8451, 0.8623], ["Al", 0.3044, 0.0758, 0.376], ["Al", 0.1864, 0.3041, 0.3709], ["O", 0.398, 0.6492, 0.5677], ["N", 0.506, 0.2894, 0.721], ["N", 0.9122, 0.4191, 0.2668], ["Si", 0.5601, 0.1447, 0.0308], ["Al", 0.6174, 0.3519, 0.1595], ["O", 0.5836, 0.964, 0.3334], ["N", 0.6532, 0.8903, 0.9157], ["Si", 0.0871, 0.2785, 0.1172], ["N", 0.6743, 0.1343, 0.4734], ["N", 0.8859, 0.0931, 0.5345], ["O", 0.1627, 0.2934, 0.2287], ["O", 0.1217, 0.0503, 0.8649], ["O", 0.3486, 0.3125, 0.3415], ["Al", 0.45, 0.4004, 0.4092], ["Si", 0.9001, 0.7718, 0.4066], ["O", 0.9843, 0.0823, 0.3539], ["O", 0.0648, 0.4027, 0.0614], ["O", 0.1798, 0.521, 0.6626], ["Si", 0.2887, 0.8322, 0.2942], ["O", 0.8064, 0.663, 0.4117], ["O", 0.0307, 0.2917, 0.4375], ["Si", 0.5625, 0.04, 0.4536], ["Si", 0.9397, 0.8345, 0.1504], ["Si", 0.0394, 0.4446, 0.934], ["O", 0.6618, 0.6967, 0.0462], ["N", 0.3701, 0.8509, 0.1738], ["O", 0.6149, 0.5107, 0.1595], ["O", 0.6156, 0.8834, 0.1492], ["O", 0.1609, 0.211, 0.0213], ["N", 0.8446, 0.8215, 0.5334]]}, "structure_after_r2scan": {"lattice_angstrom": [[11.564, -0.053, 0.2], [-0.053, 11.875, -0.013], [0.2, -0.013, 11.754]], "sites_fractional": [["O", 0.224, 0.9441, 0.3495], ["Si", 0.9186, 0.3611, 0.4026], ["N", 0.0119, 0.9574, 0.1169], ["Si", 0.5122, 0.6609, 0.6387], ["Si", 0.2297, 0.1808, 0.5978], ["Al", 0.7583, 0.1425, 0.6148], ["Al", 0.8958, 0.5609, 0.3216], ["O", 0.8033, 0.5322, 0.0112], ["O", 0.457, 0.5137, 0.3245], ["O", 0.6206, 0.6879, 0.5488], ["Si", 0.499, 0.3991, 0.6317], ["Al", 0.6352, 0.2803, 0.8127], ["Si", 0.8661, 0.3033, 0.2021], ["Si", 0.7332, 0.5962, 0.111], ["O", 0.7401, 0.0182, 0.6989], ["O", 0.3431, 0.1026, 0.2264], ["Al", 0.2806, 0.5383, 0.5557], ["O", 0.5766, 0.3091, 0.3093], ["Al", 0.0425, 0.1378, 0.4803], ["O", 0.1807, 0.7426, 0.5079], ["O", 0.4166, 0.6301, 0.1315], ["Al", 0.9637, 0.0738, 0.2024], ["Al", 0.6453, 0.018, 0.8275], ["O", 0.5098, 0.2558, 0.1149], ["Al", 0.432, 0.1499, 0.756], ["Si", 0.3501, 0.7355, 0.0713], ["Al", 0.3218, 0.7862, 0.525], ["Si", 0.7874, 0.401, 0.9834], ["O", 0.4201, 0.7843, 0.9625], ["O", 0.0066, 0.6794, 0.3789], ["O", 0.5751, 0.3715, 0.5086], ["O", 0.9543, 0.1672, 0.7913], ["Al", 0.0833, 0.6985, 0.992], ["N", 0.5036, 0.7796, 0.7173], ["O", 0.0415, 0.5741, 0.9246], ["O", 0.5251, 0.5287, 0.6799], ["O", 0.8053, 0.5936, 0.6304], ["Al", 0.8621, 0.9485, 0.6228], ["N", 0.2062, 0.1604, 0.4546], ["N", 0.8239, 0.2472, 0.3383], ["N", 0.973, 0.3974, 0.6804], ["O", 0.4624, 0.0519, 0.0323], ["Al", 0.3531, 0.9986, 0.1148], ["Al", 0.8803, 0.4732, 0.5901], ["Si", 0.1465, 0.6627, 0.4035], ["Si", 0.5061, 0.5941, 0.2267], ["O", 0.3421, 0.9003, 0.6086], ["Si", 0.6779, 0.8342, 0.0359], ["O", 0.9765, 0.7282, 0.1015], ["O", 0.3234, 0.1656, 0.8605], ["O", 0.3832, 0.4255, 0.5482], ["O", 0.2039, 0.7207, 0.2893], ["O", 0.6563, 0.1024, 0.1317], ["O", 0.6876, 0.3886, 0.8946], ["O", 0.2016, 0.5405, 0.4278], ["Si", 0.0343, 0.0655, 0.7547], ["O", 0.1926, 0.3053, 0.6383], ["Si", 0.76, 0.6899, 0.5493], ["Al", 0.0988, 0.938, 0.9864], ["Si", 0.1164, 0.4061, 0.7023], ["O", 0.2215, 0.6975, 0.0508], ["N", 0.6219, 0.1556, 0.9016], ["O", 0.7947, 0.8812, 0.1068], ["O", 0.0865, 0.8194, 0.9119], ["O", 0.113, 0.1027, 0.6389], ["O", 0.55, 0.9514, 0.5457], ["Al", 0.6934, 0.9824, 0.2024], ["O", 0.912, 0.3714, 0.9123], ["O", 0.8998, 0.8396, 0.2911], ["O", 0.8129, 0.0367, 0.2745], ["N", 0.9662, 0.2149, 0.1424], ["O", 0.1275, 0.3818, 0.8394], ["O", 0.7598, 0.256, 0.7152], ["Si", 0.8394, 0.1104, 0.3914], ["O", 0.3908, 0.8124, 0.3849], ["N", 0.4932, 0.9971, 0.7705], ["O", 0.808, 0.6173, 0.2169], ["Si", 0.4708, 0.9107, 0.6578], ["Al", 0.8986, 0.2976, 0.7712], ["O", 0.8043, 0.3608, 0.5071], ["O", 0.9707, 0.9524, 0.7204], ["Al", 0.6856, 0.2894, 0.4293], ["O", 0.4555, 0.1044, 0.3979], ["O", 0.9493, 0.4937, 0.4556], ["N", 0.7598, 0.3319, 0.1083], ["O", 0.3516, 0.1388, 0.6318], ["O", 0.2388, 0.0051, 0.0181], ["Al", 0.4452, 0.2134, 0.2608], ["Al", 0.5119, 0.8352, 0.2679], ["O", 0.569, 0.7019, 0.2763], ["Si", 0.2225, 0.1196, 0.9376], ["Al", 0.5076, 0.8461, 0.8598], ["Al", 0.3026, 0.067, 0.3727], ["Al", 0.1931, 0.2916, 0.367], ["O", 0.3859, 0.6551, 0.568], ["N", 0.5092, 0.2924, 0.7238], ["N", 0.9196, 0.4197, 0.2681], ["Si", 0.5676, 0.1398, 0.0357], ["Al", 0.616, 0.3554, 0.1656], ["O", 0.5994, 0.9529, 0.3318], ["N", 0.6517, 0.8877, 0.9106], ["Si", 0.0945, 0.2814, 0.1162], ["N", 0.6795, 0.1335, 0.4717], ["N", 0.8894, 0.0888, 0.5317], ["O", 0.1687, 0.2967, 0.2267], ["O", 0.1169, 0.0501, 0.8678], ["O", 0.354, 0.306, 0.3468], ["Al", 0.4588, 0.396, 0.4077], ["Si", 0.895, 0.7695, 0.4059], ["O", 0.992, 0.0879, 0.3485], ["O", 0.0749, 0.404, 0.06], ["O", 0.184, 0.5199, 0.6667], ["Si", 0.2817, 0.8328, 0.2967], ["O", 0.8016, 0.6598, 0.4144], ["O", 0.0386, 0.2914, 0.438], ["Si", 0.5707, 0.0381, 0.4429], ["Si", 0.929, 0.8436, 0.15], ["Si", 0.0448, 0.4426, 0.9342], ["O", 0.6747, 0.699, 0.0468], ["N", 0.3617, 0.8517, 0.1739], ["O", 0.6111, 0.5133, 0.1564], ["O", 0.5925, 0.8817, 0.141], ["O", 0.1696, 0.2103, 0.0223], ["N", 0.8424, 0.8179, 0.5355]]}, "run_times": ["r²SCAN and HSE06 on the channel's crystal in our DFT code (8 atoms): 322 s on 16 vCPUs (Intel Xeon).", "melt, quench and vibrations of the glass with PET-MAD, 6 runs (124 atoms): 2,225 to 3,241 s each on 4 vCPUs (AMD EPYC).", "r²SCAN relaxation of the glass in our DFT code, 6 runs (124 atoms): 115 to 308 s each on 16 vCPUs (AMD EPYC, Intel Xeon).", "levels of the glass in our DFT code, once with HSE06 and twice with dielectric-dependent PBE0, 6 runs (124 atoms): 202 to 381 s each on 16 vCPUs (AMD EPYC, Intel Xeon).", "melt and quench of the insulator on the channel with PET-MAD, 10 runs (270 atoms): 601 to 1,486 s each on 16 vCPUs (AMD EPYC, Intel Xeon).", "r²SCAN relaxation of the stack in our DFT code, 10 runs (270 atoms): 194 to 520 s each on 16 vCPUs (AMD EPYC, Intel Xeon)."]}